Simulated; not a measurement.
{"formula": "C5H11CuNO7S", "space_group": "P2_1", "property": "Bader charges", "method": {"name": "r²SCAN+rVV10, with Bader's analysis of the density", "program": "our DFT code", "known_error": "In our tests on over 100 crystals, our DFT code's and VASP's mean charges of an element differed by 0.01 e in the median, and by about 0.3 e at most, in perchlorates, where our DFT code's match a calculation with all the electrons."}, "notes": ["Sites are numbered by element in the order of the structure's list, and are given only where an element's atoms differ by 0.05 e or more.", "A Bader charge is not an oxidation state: in a salt it's usually smaller, and in an alloy it also counts how the atoms share the space.", "Our own script averages the atoms' charges, and gives any maximum of the density on a bond between two like atoms of a non-metal or metalloid to those atoms.", "The remaining notes are on the crystal's structure and ground state.", "r²SCAN binds monovalent Cu in oxides too weakly against divalent Cu and the metal, by about 0.1 eV for each Cu atom in our test against measurement. So it makes Cu₂O unstable against CuO and Cu, though the real one is stable.", "Without a U, the gap in r²SCAN+rVV10 of a compound with moments on an open d shell can be several times too narrow.", "r²SCAN+rVV10 can choose the wrong magnetic order, or give one to a crystal that really has none."], "structure": {"cell": {"a": 5.051, "b": 9.686, "c": 9.773, "beta": 103.14}, "sites": [["N", "2a", 0.1673, -0.0002, 0.2549], ["H", "2a", 0.0512, 0.9467, 0.0423], ["H", "2a", 0.3336, 0.6543, 0.2695], ["H", "2a", 0.2033, 0.3439, 0.2119], ["H", "2a", 0.1851, 0.105, 0.7632], ["H", "2a", 0.3359, 0.9458, 0.2434], ["H", "2a", 0.1944, 0.6393, 0.3974], ["H", "2a", 0.3531, 0.9603, 0.6299], ["H", "2a", 0.3925, 0.2254, 0.1322], ["H", "2a", 0.4159, 0.0199, 0.8637], ["H", "2a", 0.4664, 0.1338, 0.3644], ["H", "2a", 0.4718, 0.3739, 0.463], ["Cu", "2a", 0.0132, 0.891, 0.3932], ["C", "2a", 0.0331, 0.5029, 0.8806], ["C", "2a", 0.0916, 0.1887, 0.4141], ["C", "2a", 0.2217, 0.2361, 0.1826], ["C", "2a", 0.2529, 0.1391, 0.3087], ["C", "2a", 0.3034, 0.4398, 0.8712], ["O", "2a", 0.0946, 0.6168, 0.5599], ["O", "2a", 0.1692, 0.3045, 0.4721], ["O", "2a", 0.1678, 0.6741, 0.3014], ["O", "2a", 0.3163, 0.3812, 0.7555], ["O", "2a", 0.3534, 0.9189, 0.5367], ["O", "2a", 0.3589, 0.0582, 0.7683], ["O", "2a", 0.5, 0.4494, 0.9728], ["S", "2a", 0.0949, 0.6836, 0.9341]], "relaxed_in": "r²SCAN+rVV10", "starting_structure": "a measured one from the Crystallography Open Database"}, "values": {"mean_charges_e": {"N": -1.09, "H": 0.43, "Cu": 1.24, "C": 0.78, "O": -1.26, "S": 0.03}, "charges_of_unlike_sites_e": {"H1": 0.11, "H2": 0.63, "H3": 0.07, "H4": 0.63, "H5": 0.48, "H6": 0.62, "H7": 0.66, "H8": 0.09, "H9": 0.65, "H10": 0.12, "H11": 0.65, "C1": 0.23, "C2": 1.72, "C3": -0.11, "C4": 0.32, "C5": 1.74, "O1": -1.27, "O2": -1.24, "O3": -1.26, "O4": -1.21, "O5": -1.27, "O6": -1.27, "O7": -1.27}, "mean_basin_volumes_Å3": {"N": 9.7, "H": 3.3, "Cu": 9.5, "C": 6.5, "O": 16.7, "S": 26.8}}, "ground_state": {"method": "r²SCAN+rVV10", "program": "our DFT code", "energy_above_hull_meV_per_atom": 146, "magnetic_order": "antiferromagnetic"}, "run_times": {"this_property": ["Our DFT code, r²SCAN+rVV10 single point with Bader charges (104 atoms, 48 k-points, spin-polarised): 3.2 min on 16 vCPUs (AMD EPYC)."]}}